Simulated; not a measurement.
{"material": "amorphous SiO₂/largely crystalline HfO₂ with an oxide layer of 50% Be and 50% Mg, at 10.9×10¹⁴ cations/cm²", "family": "thinner and thicker dipole layers between amorphous silica and largely crystalline hafnia", "design": {"dopant": "Be", "codopant": "Mg", "share": 50, "cations": 12}, "added_cations_1e14_per_cm2": {"Be": 5.44, "Mg": 5.44}, "method": "Learned potentials made this structure. NEP89 quenched the two films, and PET-MAD relaxed them, and then, with every mass set to 25 u, melted the middle of the stack at 5000 K, held it at 3200 K for 4.5 ps, cooled it to 1400 K in 9 ps and then to 100 K, and relaxed it. r²SCAN at 500 eV (PAW, Γ point, dipole correction) then relaxed it for up to 12 steps, towards 0.12 eV/Å. Atoms tagged 0 stayed where the potentials put them, and those tagged 2 moved as one body. The undoped stacks' and crystalline oxides' values were calculated beforehand in the DFT code, with the same PAW files. A threshold shift is the vacuum step of a blank, which is the same stack with a layer of HfO₂, less this stack's. The blank's layer has as many cations as this one. What HSE06 adds to the blank is taken from a blank with eight. No cell was tested for whether bonds still join the silica to the hafnia.", "check_against_measurements": "At this dose the method failed its check. With La, Al and Y, mean shifts from the blank were 0.37 V off, where predicting no shift gives 0.29, though the three came out in the measured order. From the stack with no layer, which wasn't the check's zero, they were 0.20 V off. The measured values were interpolated or scaled from other doses, and the other elements and quantities are unchecked at this one. No measured shift was compared for Be. Measured with Mg alone, in other stacks: −0.2 V (Ritzenthaler et al., ICICDT 2015) and −0.5 V (Sato et al., VLSI Symposium 2008), both at unknown doses.", "limits": "There is no silicon channel, gate metal or fixed charge, and the layer was put at the interface by hand. The potentials have no explicit long-range electrostatics. PET-MAD's energies favour large dipoles more than r²SCAN's do, so it probably exaggerates differences between layers. The slab's free faces can set its gap. The melt's height is fixed by an assumed volume for each oxide, which the added thickness mostly repeats.", "note": "This is one small glass. Its step scatters from glass to glass by 0.6 to 1.2 V, depending on the layer, so only the mean of many is a prediction. A state's shares are as the DFT code divides it among the atoms, and another division would give other shares.", "zero_of_the_shifts": "The blank only adds HfO₂ to HfO₂, which should shift nothing, yet its vacuum step lies 0.41 ± 0.05 V from that of the stack with no layer, for an unknown cause. So the zero of these shifts is unsure by about that much, and those from the blank were mostly more negative than the measured ones. This layer's mean shift is negative from the blank and positive from the stack with no layer, so the calculation doesn't show which way it moves a threshold.", "threshold_shift_of_all_cells_V": {"mean": -0.399, "standard_error": 0.084, "cells": 128, "mean_from_the_stack_with_no_layer": 0.011}, "r2SCAN": {"vacuum_step_hafnia_less_silica_eV": -0.62, "slab_gap_eV": 4.298, "highest_filled_state_shares": {"O": 0.94, "Si": 0.03, "Hf": 0.0, "Be": 0.0, "Mg": 0.01}, "lowest_empty_state_shares": {"O": 0.6, "Si": 0.3, "Hf": 0.04, "Be": 0.02, "Mg": 0.05}, "threshold_shift_V": -1.226, "largest_force_left_eV_per_angstrom": 0.111, "dopants": {"Be": {"effective_coordination_number": 3.31, "oxygen_bond_angstrom": 1.578, "share_of_its_oxygens_on_Si": 0.6, "share_of_its_oxygens_on_Hf": 0.5}, "Mg": {"effective_coordination_number": 3.78, "oxygen_bond_angstrom": 1.979, "share_of_its_oxygens_on_Si": 0.61, "share_of_its_oxygens_on_Hf": 0.39}}, "Si_O_Si_bridges": 37, "oxygens_on_one_Si": 22, "O_O_bonds": 0}, "structure_from_the_learned_potentials": {"cell_angstrom": [10.5, 10.5, 28.0], "elements": "O O Si O O O O Si Si O O Si O O O Si O O Si Si Si O O Si O O O Si O O Si Si O O O O O Si Si O O O Si Si O O Si O O Si O O O O O O O O O Si O Si Si O O O O Si Si O O Si O Hf O Hf O Hf Hf O O Hf Hf O O O O Hf O O O O O O O Hf O Hf O Hf O Hf O O Hf O O Hf O O O Hf O Hf O O O O O Hf O O O Hf O O O O Hf Hf O Hf Hf Hf O O O Hf O O O O O Hf O Be Mg O Mg O O Be Mg Be O O Mg Mg O Be O O Be Mg O O O Be", "tags": "011101000101001110010010000011001100010010101110111010100001101011110111112211121121222211222112111112122111222222221111121112121221121222211222111111111111111111111111", "positions_angstrom": [[2.293, 9.936, 7.043], [7.776, 0.762, 10.092], [4.298, 2.929, 13.249], [2.603, 5.364, 10.735], [10.026, 10.475, 7.249], [0.971, 5.92, 14.411], [7.614, 9.796, 5.94], [3.198, 8.731, 6.449], [0.568, 2.601, 8.516], [6.334, 1.788, 18.937], [9.346, 1.275, 5.152], [5.745, 9.717, 14.061], [1.461, 1.271, 8.524], [9.196, 4.045, 5.283], [7.206, 10.413, 14.159], [6.244, 6.449, 9.73], [0.785, 3.228, 14.443], [6.15, 9.936, 8.095], [1.002, 10.329, 7.943], [7.004, 5.398, 14.595], [3.392, 6.002, 7.325], [3.493, 7.612, 7.602], [2.412, 4.482, 16.149], [0.441, 7.893, 5.649], [5.853, 1.203, 6.134], [0.282, 7.858, 7.29], [1.754, 5.787, 7.392], [6.083, 5.442, 6.591], [7.698, 6.241, 10.274], [5.193, 0.051, 10.336], [0.398, 6.431, 8.101], [9.341, 2.633, 6.072], [9.989, 7.058, 19.313], [3.582, 2.937, 10.156], [2.081, 8.043, 5.377], [0.166, 2.857, 6.974], [4.703, 9.292, 5.967], [2.912, 4.182, 9.535], [6.062, 10.117, 6.479], [10.09, 9.16, 5.068], [9.257, 1.152, 15.312], [6.029, 2.026, 8.594], [4.808, 8.998, 10.949], [9.2, 10.286, 5.843], [0.983, 9.42, 9.35], [1.378, 3.865, 9.09], [1.62, 8.319, 10.336], [9.614, 5.577, 7.505], [10.458, 4.988, 11.692], [7.798, 0.666, 15.5], [9.686, 2.441, 9.33], [6.267, 6.156, 8.034], [5.585, 2.494, 12.355], [4.55, 5.86, 6.124], [3.212, 8.769, 10.551], [10.116, 6.56, 5.137], [7.469, 5.895, 5.818], [5.995, 3.833, 6.595], [8.076, 2.392, 7.052], [6.398, 0.561, 9.267], [5.245, 9.26, 12.529], [9.087, 5.544, 5.928], [8.811, 2.0, 10.636], [3.85, 4.76, 8.295], [1.14, 7.672, 11.748], [5.695, 7.987, 10.083], [5.149, 5.621, 10.739], [3.886, 5.678, 11.791], [6.465, 2.39, 7.077], [7.192, 4.544, 13.191], [0.829, 6.847, 9.615], [1.004, 4.573, 15.333], [6.616, 4.633, 19.091], [8.214, 0.842, 18.839], [4.688, 0.474, 20.923], [8.18, 1.736, 22.502], [6.624, 1.776, 15.815], [1.094, 5.935, 18.768], [2.991, 3.129, 17.69], [6.426, 2.887, 22.931], [2.982, 1.758, 19.17], [6.468, 8.604, 17.465], [9.926, 4.322, 21.4], [8.362, 2.684, 17.764], [4.687, 5.724, 20.917], [9.933, 0.445, 22.876], [1.176, 0.479, 20.918], [4.682, 6.983, 22.499], [7.105, 4.56, 15.997], [7.758, 10.257, 16.947], [9.935, 8.137, 22.929], [8.183, 8.452, 21.116], [4.684, 8.451, 21.11], [8.5, 7.471, 17.195], [4.68, 4.432, 17.387], [4.68, 1.736, 22.502], [6.549, 7.183, 19.014], [4.844, 5.963, 18.726], [8.237, 6.45, 14.501], [6.456, 3.215, 17.384], [5.075, 7.081, 17.053], [1.177, 1.736, 22.501], [4.518, 1.858, 17.101], [1.177, 3.203, 21.109], [1.179, 6.987, 22.496], [2.901, 9.738, 19.273], [0.97, 7.245, 17.209], [1.208, 0.675, 18.802], [6.436, 0.446, 22.874], [4.68, 3.198, 21.107], [2.929, 5.694, 22.861], [9.932, 9.574, 21.402], [8.175, 5.729, 20.919], [2.928, 4.317, 21.397], [8.177, 3.202, 21.111], [1.171, 5.727, 20.916], [3.244, 7.746, 15.446], [2.678, 4.486, 19.18], [6.519, 9.791, 19.21], [1.966, 7.925, 13.791], [1.255, 9.812, 17.291], [2.93, 8.134, 22.927], [10.055, 1.858, 19.194], [4.664, 0.551, 18.81], [2.375, 9.795, 13.542], [6.43, 5.694, 22.875], [9.881, 4.547, 19.144], [6.43, 8.136, 22.932], [2.801, 8.474, 17.37], [6.435, 9.569, 21.405], [8.188, 0.478, 20.92], [9.862, 6.833, 15.545], [8.276, 6.114, 18.867], [6.428, 4.321, 21.401], [4.509, 2.986, 14.836], [9.927, 2.888, 22.929], [2.93, 0.445, 22.869], [8.181, 6.984, 22.503], [2.929, 2.886, 22.927], [2.983, 6.975, 18.76], [9.815, 9.921, 19.229], [1.182, 8.454, 21.105], [9.926, 5.695, 22.871], [2.933, 9.57, 21.402], [3.233, 1.753, 12.821], [5.042, 1.622, 15.545], [4.195, 4.857, 15.426], [1.358, 2.072, 17.173], [10.152, 8.564, 17.945], [0.219, 8.349, 14.727], [5.862, 8.575, 15.199], [9.599, 3.147, 18.524], [8.518, 5.144, 11.56], [6.846, 3.359, 12.263], [3.829, 4.43, 12.867], [9.826, 1.737, 11.83], [4.29, 1.578, 11.095], [0.266, 3.249, 12.541], [4.642, 0.368, 14.539], [3.313, 0.417, 13.653], [10.363, 4.946, 16.451], [4.639, 9.595, 17.396], [0.915, 6.025, 11.149], [0.504, 1.584, 15.509], [7.843, 3.246, 11.099], [5.489, 6.057, 14.655], [3.54, 6.96, 12.654], [4.877, 7.362, 15.426]]}, "structure_after_r2SCAN": {"cell_angstrom": [10.5, 10.5, 28.0], "elements": "O O Si O O O O Si Si O O Si O O O Si O O Si Si Si O O Si O O O Si O O Si Si O O O O O Si Si O O O Si Si O O Si O O Si O O O O O O O O O Si O Si Si O O O O Si Si O O Si O Hf O Hf O Hf Hf O O Hf Hf O O O O Hf O O O O O O O Hf O Hf O Hf O Hf O O Hf O O Hf O O O Hf O Hf O O O O O Hf O O O Hf O O O O Hf Hf O Hf Hf Hf O O O Hf O O O O O Hf O Be Mg O Mg O O Be Mg Be O O Mg Mg O Be O O Be Mg O O O Be", "tags": "011101000101001110010010000011001100010010101110111010100001101011110111112211121121222211222112111112122111222222221111121112121221121222211222111111111111111111111111", "positions_angstrom": [[2.293, 9.936, 7.043], [7.789, 0.685, 10.044], [4.351, 2.846, 13.008], [2.614, 5.369, 10.68], [10.026, 10.475, 7.249], [1.298, 5.829, 14.076], [7.614, 9.796, 5.94], [3.198, 8.731, 6.449], [0.568, 2.601, 8.516], [6.846, 1.529, 18.467], [9.346, 1.275, 5.152], [6.058, 9.593, 13.726], [1.461, 1.271, 8.524], [9.196, 4.045, 5.283], [7.521, 10.275, 13.669], [6.279, 6.395, 9.696], [1.127, 3.106, 14.102], [6.15, 9.936, 8.095], [1.002, 10.329, 7.943], [7.226, 5.222, 14.314], [3.392, 6.002, 7.325], [3.493, 7.612, 7.602], [2.588, 4.413, 15.942], [0.441, 7.893, 5.649], [5.853, 1.203, 6.134], [0.282, 7.858, 7.29], [1.754, 5.787, 7.392], [6.083, 5.442, 6.591], [7.719, 6.246, 10.288], [5.174, 0.0, 10.245], [0.398, 6.431, 8.101], [9.341, 2.633, 6.072], [10.421, 6.733, 18.69], [3.462, 2.916, 10.121], [2.081, 8.043, 5.377], [0.166, 2.857, 6.974], [4.703, 9.292, 5.967], [2.867, 4.19, 9.494], [6.062, 10.117, 6.479], [10.09, 9.16, 5.068], [9.72, 0.927, 14.76], [6.029, 2.026, 8.594], [4.809, 8.926, 10.795], [9.2, 10.286, 5.843], [0.95, 9.426, 9.34], [1.326, 3.901, 9.067], [1.61, 8.31, 10.284], [9.614, 5.577, 7.505], [10.464, 4.966, 11.626], [8.225, 0.547, 14.964], [9.678, 2.373, 9.25], [6.267, 6.156, 8.034], [5.546, 2.429, 12.004], [4.55, 5.86, 6.124], [3.193, 8.805, 10.45], [10.116, 6.56, 5.137], [7.469, 5.895, 5.818], [5.995, 3.833, 6.595], [8.076, 2.392, 7.052], [6.402, 0.555, 9.247], [5.342, 9.115, 12.324], [9.087, 5.544, 5.928], [8.816, 1.932, 10.543], [3.85, 4.76, 8.295], [1.195, 7.698, 11.723], [5.642, 7.906, 9.917], [5.202, 5.515, 10.662], [3.939, 5.643, 11.686], [6.465, 2.39, 7.077], [7.279, 4.184, 13.074], [0.834, 6.853, 9.608], [1.254, 4.449, 14.987], [7.03, 4.323, 18.624], [8.708, 0.569, 18.293], [5.161, 0.156, 20.368], [8.653, 1.418, 21.947], [7.087, 1.738, 15.218], [1.611, 5.619, 18.23], [3.44, 2.838, 17.145], [6.899, 2.569, 22.376], [3.439, 1.478, 18.623], [6.91, 8.383, 16.968], [10.399, 4.004, 20.845], [8.802, 2.442, 17.224], [5.16, 5.406, 20.363], [10.406, 0.127, 22.321], [1.65, 0.161, 20.364], [5.155, 6.665, 21.944], [7.586, 4.65, 15.799], [8.116, 10.121, 16.391], [10.409, 7.819, 22.374], [8.656, 8.134, 20.561], [5.158, 8.133, 20.556], [8.893, 7.285, 16.627], [5.082, 4.245, 16.858], [5.154, 1.418, 21.947], [7.044, 6.86, 18.421], [5.306, 5.698, 18.249], [8.416, 6.246, 13.798], [6.89, 2.996, 16.961], [5.335, 6.977, 16.651], [1.651, 1.418, 21.946], [5.089, 1.679, 16.678], [1.65, 2.885, 20.554], [1.652, 6.669, 21.941], [3.393, 9.454, 18.75], [1.572, 6.974, 16.764], [1.686, 0.384, 18.224], [6.91, 0.128, 22.319], [5.153, 2.88, 20.552], [3.402, 5.376, 22.306], [10.406, 9.256, 20.848], [8.649, 5.411, 20.364], [3.402, 3.999, 20.842], [8.65, 2.884, 20.556], [1.644, 5.409, 20.361], [3.625, 7.636, 15.01], [3.142, 4.148, 18.671], [7.004, 9.506, 18.678], [2.117, 7.944, 13.693], [1.753, 9.503, 16.782], [3.403, 7.816, 22.372], [10.552, 1.565, 18.565], [5.16, 0.329, 18.305], [2.351, 9.959, 13.782], [6.904, 5.376, 22.32], [10.37, 4.218, 18.608], [6.903, 7.818, 22.378], [3.323, 8.184, 17.04], [6.909, 9.251, 20.85], [8.661, 0.16, 20.366], [9.944, 6.588, 14.995], [8.766, 5.77, 18.27], [6.902, 4.003, 20.847], [4.701, 2.862, 14.571], [10.401, 2.57, 22.374], [3.403, 0.127, 22.314], [8.655, 6.666, 21.948], [3.402, 2.568, 22.372], [3.462, 6.668, 18.419], [10.269, 9.613, 18.649], [1.655, 8.136, 20.55], [10.4, 5.377, 22.316], [3.406, 9.252, 20.847], [3.305, 1.615, 12.706], [5.488, 1.524, 15.123], [4.314, 4.814, 15.032], [1.917, 1.698, 16.528], [10.671, 8.275, 17.332], [0.32, 8.224, 14.512], [6.268, 8.386, 14.774], [10.07, 2.862, 17.942], [8.52, 5.129, 11.582], [6.859, 3.198, 12.009], [3.866, 4.393, 12.779], [9.836, 1.657, 11.723], [4.125, 1.451, 10.898], [0.27, 3.185, 12.374], [4.98, 0.246, 14.247], [3.54, 0.333, 13.598], [10.494, 4.817, 15.968], [5.115, 9.441, 16.884], [0.937, 6.006, 11.14], [1.084, 1.053, 14.804], [7.87, 3.206, 10.884], [5.738, 5.894, 14.328], [3.648, 6.986, 12.445], [5.201, 7.244, 15.019]]}, "run_times": ["melt and quench of 2 cells with the learned potential PET-MAD, 64 runs (168 atoms): 2,767 to 6,503 s each on 4 vCPUs (AMD EPYC, Intel Xeon).", "r²SCAN relaxation, 128 runs (168 atoms): 121 to 727 s each on 16 vCPUs (AMD EPYC, Intel Xeon).", "HSE06 single point, 4 runs (168 atoms): 395 to 955 s each on 16 vCPUs (AMD EPYC, Intel Xeon)."]}